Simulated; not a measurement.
{"property": "migration barrier of a dopant or an impurity", "host": "Al2O3", "host_structure": "θ-phase", "guest": "Cl", "defect": "interstitial Cl", "charge": -1, "unpaired_electrons": 0, "choice_of_charge": "A rough first look in r²SCAN tried the charges +1 and −1. This one was taken as the lowest of those over part of the gap. It needn't be the stable one at a given Fermi level.", "definition": "The highest point of the lowest path that was found on which the guest can travel without end in at least one direction, counted from the defect's lowest form (a form is a relaxed local minimum), at a fixed charge and spin. As for diffusion in equilibrium, the path needn't pass through that form, though a guest that starts there has to get out of it first. The guest may take a host atom's site while that atom stays beside it (within 3.3 Å for the lowest form, unless the path has a lower one, and about 4.7 Å on the way, or 0.3 Å more in the larger cell). It leaves out the energy to form the defect, and any trapping at others.", "method": "Plane-wave PAW DFT in our DFT code, on the host's r²SCAN lattice, with the supercell fixed and all atoms free. Forms were relaxed from many starts and joined by climbing-image elastic bands, in r²SCAN at 420 eV, in 100 sites with one mean-value k-point. The search then went on from its low forms and hops in 240 sites with the Γ point. In all it took 207 relaxations and 142 bands in r²SCAN. r²SCAN's barrier is from single points on the deciding structures, at 520 eV with one mean-value k-point. HSE06's adds to each of those the change from r²SCAN to HSE06 in the 100-site cell, where both relaxed the forms and the bands. HSE06 had no search of its own. The barrier has no spin polarisation. Single points at 420 eV, with the searches' k-points, then tested the lowest form and the highest saddle against r²SCAN's triplet and, if that lay under 2.5 eV above, against a start with opposite spins. Warnings about magnetism can come from those. A charged cell has a uniform background, and no correction, which would nearly cancel in a barrier. There is no zero-point, thermal, spin–orbit or added dispersion term.", "known_errors": "Against measured barriers of interstitials, r²SCAN missed 13 in covalent semiconductors, mostly silicon, by 0.11 eV on average (at worst 0.75 too low); 5 of H, Li and He in TiO₂, SnO₂ and In₂O₃ by 0.42 eV on average (at worst 1.15 too low); and 10 loosely measured ones, most in nitrides, by 0.43 eV on average (at worst 1.15 too low). HSE06 did about as well. None was of a halogen or in HfO₂, ZrO₂ or Al₂O₃, and a measured barrier can include trapping or be along a harder direction. The search can miss a lower form or path. A second one, with other random starts and twice the effort, moved 3 of 97 barriers by over 0.1 eV. VASP, on the same structures, came within 0.02 eV of 18 r²SCAN barriers of closed-shell defects in hosts with a gap, on average, and 0.11 at worst.", "migration_barrier_eV": {"r2SCAN": 0.46, "HSE06": 0.46}, "r2SCAN_barrier_is_for_travel": "along [0 1 0]", "directions": {"about": "These are r²SCAN's as relaxed, and those by extent count from form A. Directions and planes are in the conventional cell, and stand for their equivalents, which together may span more dimensions than one path does. All but the lowest had a lighter search, and so are upper bounds.", "r2SCAN_barriers_by_extent_of_travel_eV": {"along [0 1 0]": 0.46, "within the (2 0 1) plane": 3.35, "in all three dimensions": 3.45}, "if_it_never_rests_on_a_host_site": {"r2SCAN_barrier_eV": 0.31, "from_a_form_whose_r2SCAN_energy_is_eV": 0.15, "which_is": "Cl between the sites. Nearest to the guest are 1 O at 2.26 Å, 3 Al at 2.27 to 2.33 Å, 4 O at 2.47 to 2.57 Å, 3 Al at 2.59 to 2.77 Å and at least 1 O at 2.81 Å."}}, "path": {"about": "Structures and energies here are r²SCAN's as relaxed, before the final single points, and energies count from form A. A letter stands for all of a form's copies by symmetry, and a hop may be taken either way. Up to five of the lowest forms are listed, with those on the path. Other atoms than those named may lie well off their sites.", "forms": {"A": {"r2SCAN_energy_eV": 0.0, "is": "Cl 0.4 Å from a site of O, with a displaced O atom 3.1 Å from it. Nearest to the guest are 3 Al at 2.22 to 2.38 Å and 2 O at 2.73 to 2.76 Å."}, "B": {"r2SCAN_energy_eV": 0.15, "is": "Cl between the sites. Nearest to the guest are 1 O at 2.26 Å, 3 Al at 2.27 to 2.33 Å, 4 O at 2.47 to 2.57 Å, 3 Al at 2.59 to 2.77 Å and at least 1 O at 2.81 Å."}, "C": {"r2SCAN_energy_eV": 0.55, "is": "Cl 0.3 Å from a site of O, with a displaced O atom 3.3 Å from it. Nearest to the guest are 4 Al at 2.30 to 2.45 Å and 6 O at 2.71 to 2.85 Å."}, "D": {"r2SCAN_energy_eV": 0.56, "is": "Cl on a site of O, with a displaced O atom 2.8 Å from it. Nearest to the guest are 4 Al at 2.25 to 2.41 Å and 3 O at 2.80 Å."}, "E": {"r2SCAN_energy_eV": 0.58, "is": "Cl on a site of O, with a displaced O atom 2.7 Å from it. Nearest to the guest are 3 Al at 2.18 to 2.21 Å and 2 O at 2.67 to 2.71 Å."}}, "hops": [{"hop": 1, "between": ["B", "B"], "largest_moves": "Cl by 1.7 Å", "r2SCAN_energies_along_it_eV": [0.15, 0.31, 0.46, 0.39, 0.22, 0.15], "is_the_highest": true}], "a_sequence_of_hops_that_repeats": [1], "at_the_highest_saddle": "Nearest to the guest are 2 Al at 2.20 Å, 2 O at 2.37 Å, 2 Al at 2.56 Å and 4 O at 2.59 to 2.67 Å.", "r2SCAN_top_of_the_lowest_path_found_that_passes_through_A_as_relaxed_eV": 1.5}, "r2SCAN_as_relaxed_by_sites_in_the_supercell_eV": {"100": 0.36, "240": 0.46, "100, for the larger cell's form and saddle": 0.36}, "structures": {"about": "The cells are the host's r²SCAN ones. The atoms are those within 4.5 Å of the guest, in Å from it, as r²SCAN relaxed them. The saddle needn't lie beside the lowest form.", "space_group": "C2/m (12)", "conventional_cell_ang": [[11.807, 0.0, 0.0], [0.0, 2.909, 0.0], [-1.365, 0.0, 5.451]], "supercell_ang": [[2.729, 8.728, -10.903], [2.729, -8.728, -10.903], [-13.171, 0.0, 5.451]], "lowest_form": ["Cl 0.00 0.00 0.00", "Al 0.88 -0.03 2.04", "Al 0.69 -1.66 -1.49", "Al 0.81 1.54 -1.63", "O -1.09 1.44 -2.05", "O -1.18 -1.54 -1.97", "Al -2.28 1.53 -0.59", "O 0.83 -0.08 -2.72", "O 1.61 1.50 1.81", "O -2.17 -1.54 1.04", "O -2.42 1.20 1.15", "O 1.69 -1.53 1.85", "O -0.62 -0.09 2.90", "Al -2.50 -1.47 -0.69", "O 0.34 -2.98 -0.22", "O 2.46 -1.53 -0.99", "O -1.14 2.85 0.21", "O 2.56 1.26 -1.17", "O 1.08 2.90 -0.45", "Al 0.49 2.87 1.25", "Al 0.72 -2.96 1.50", "Al -2.54 -0.13 2.27", "O -3.32 0.03 -1.03", "Al -1.04 -0.03 -3.35", "Al 3.48 -0.11 -0.71", "O 3.78 -0.05 1.01", "O -0.65 2.85 2.77", "O -0.57 -2.96 2.75", "O 0.81 -3.01 -2.74", "Al -2.32 2.89 1.86", "O 0.87 2.89 -2.89", "Al 3.47 1.46 2.09", "Al 3.17 2.89 -0.74", "Al -2.43 -2.98 2.13", "Al 3.54 -1.52 2.15", "Al -0.83 1.41 4.18"], "highest_saddle": ["Cl 0.00 0.00 0.00", "Al -1.73 0.75 -1.13", "Al 1.73 -0.75 1.13", "O -2.11 0.83 0.68", "O 2.11 -0.83 -0.68", "Al 1.66 0.77 -1.79", "Al -1.66 -0.77 1.79", "O -0.35 0.78 -2.45", "O 0.35 -0.79 2.45", "O 1.31 2.24 -0.64", "O -1.31 -2.24 0.64", "Al 1.59 2.17 1.09", "Al -1.59 -2.18 -1.09", "O 2.56 0.76 1.45", "O -2.56 -0.76 -1.45", "O 0.24 2.14 2.30", "O -0.24 -2.14 -2.30", "Al -1.69 2.25 1.79", "Al 1.69 -2.25 -1.79", "O 1.71 -0.70 -3.14", "O -1.71 0.70 3.14", "O -2.56 2.25 -1.48", "O 2.56 -2.25 1.49", "Al -0.14 -0.69 -3.71", "Al 0.14 0.69 3.71", "O -1.26 3.63 0.59", "O 1.26 -3.64 -0.59", "O 3.48 0.86 -1.56", "O -3.48 -0.86 1.56", "Al -1.61 3.66 -1.13", "Al 1.61 -3.67 1.13", "O 1.70 2.20 -3.13", "O -1.70 -2.20 3.13", "Al -4.06 0.76 1.12", "Al 4.06 -0.76 -1.11", "Al -0.16 2.18 -3.74", "Al 0.16 -2.18 3.74", "Al 1.56 3.66 -1.76", "Al -1.56 -3.67 1.76", "O -0.30 3.66 -2.36", "O 0.30 -3.66 2.36"]}, "warnings_in_any_run_including_those_set_aside": {"cutoff_below_recommended": "The cutoff of 420 eV is below the recommended 500 eV.", "neb_end_point": "The last end point is at least 0.057 eV higher than another geometry on the same side of the energy maximum, so the barrier from this end point is underestimated.", "barrier_in_doubt": "The path is highest at an end point, so it has no barrier, to the accuracy of force_tolerance.", "lost_moment": "An atom or the cell lost its initial magnetic moment."}, "run_times": ["a first look at one charge, with several r²SCAN relaxations side by side, in our DFT code (101 atoms): 216 s on 16 vCPUs (AMD EPYC).", "a stretch of the search, which is many r²SCAN relaxations and elastic bands, in our DFT code, 3 runs (101 to 241 atoms): 3,500 to 6,242 s each on 16 vCPUs (AMD EPYC).", "r²SCAN single point, in our DFT code, 2 runs (101 atoms): 16 to 22 s each on 16 vCPUs (AMD EPYC).", "r²SCAN single point, at the higher cutoff and on the finer mesh, in our DFT code, 3 runs (241 atoms): 31 to 39 s each on 16 vCPUs (AMD EPYC).", "relaxations in r²SCAN and then in HSE06, in our DFT code, 2 runs (101 atoms): 53 to 55 s each on 16 vCPUs (AMD EPYC).", "elastic bands in r²SCAN and then in HSE06, with their ends' relaxations, in our DFT code (101 atoms): 215 s on 16 vCPUs (AMD EPYC).", "HSE06 single point, in our DFT code (101 atoms): 35 s on 16 vCPUs (AMD EPYC).", "r²SCAN single points that test a closed shell against spin-polarised states, in our DFT code, 3 runs (101 to 241 atoms): 43 to 82 s each on 16 vCPUs (AMD EPYC)."]}